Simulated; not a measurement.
{"formula": "CaPu2Br6", "space_group": "C2/m", "property": "orbital make-up of the electronic states", "method": {"name": "r²SCAN+rVV10, with Löwdin's projections of the states", "program": "our DFT code", "known_error": "In our tests on 61 crystals, our DFT code and VASP agreed within 0.05 eV on a centre and 1 point on a share nine times in ten, but another choice of orbitals often changes a share by 10 to 60% of itself, and typically moves a centre by 0.1 eV, or by 0.3 for an early metal's d and 0.7 for a metal's p."}, "notes": ["Our DFT code projects the states on free atoms' orbitals, made orthogonal by Löwdin's method, and our own script averages over energy, so counts and shares are approximate.", "A shell's centre is the mean energy of the middle 80% of its filled states, over all its element's atoms, and its marks are the means around their 10% and 90% points. Its count includes its share of the bonds, so a formally empty shell has one too.", "Energies are from the valence-band top, and states are counted down to −12 eV, or −17 for Pu 6d and Br 4p. A shell may have gaps between its marks, so its centre is a mean and needn't be a level. Weight in a distant band can pull a mark far out, and the centre too.", "In reality the 5f states of Pu are much changed by spin–orbit coupling and by correlation, which are left out, so their figures are only a rough guide.", "The shares of the highest filled and the lowest empty state are means over any states that are degenerate with them. Those within 0.3 eV can differ, since a flatter band nearby can outweigh that state.", "The rest of the states lies in shells that aren't named, such as most elements' outer s, or in no orbital, as between the atoms. Most metals' empty p shells aren't projected on, so their neighbours' counts and shares take in part of that weight.", "The empty d shell of Ca is projected on for the shares, and not for the counts.", "The d shells of Ca and Pu are wide enough to take in part of the neighbours' states, so their weight in the filled states can be too high.", "These states are calculated without spin–orbit coupling, which would split Br 4p.", "The remaining notes are on the crystal's structure and ground state.", "A partly filled 5f shell has several states in r²SCAN, and a calculation can end in one that is up to 0.1 eV per atom above the lowest, with another gap and another ranking of the magnetic orders. In our tests, r²SCAN put plutonium's dihalides, Pu₂Cl₅ and Pu₂Br₅ 50 to 150 meV per atom below mixtures of the metal and the trihalide. That is doubtful, since a study of the phase diagram of Pu and PuCl₃ found no lower chloride (Los Alamos report LADC-5728).", "r²SCAN puts the filled 5f levels of plutonium too high and the empty ones too low, so the real gap may be much wider than r²SCAN's, as it was by 1.5 to 2 eV in our tests of three dioxides.", "With spin–orbit coupling a gap in r²SCAN+rVV10 is usually too narrow, so it needn't be nearer the real one than the gap without.", "r²SCAN+rVV10 can choose the wrong magnetic order, or give one to a crystal that really has none."], "caution": "The crystal's structure or ground state is in some doubt; see the notes after the results.", "structure": {"cell": {"a": 17.324, "b": 4.303, "c": 7.735, "beta": 89.36}, "sites": [["Ca", "2a", 0, 0, 0], ["Pu", "4i", 0.3047, 0, 0.7261], ["Br", "4i", 0.1663, 0, -0.0047], ["Br", "4i", 0.1558, 0, 0.526], ["Br", "4i", 0.4831, 0, 0.7537]], "relaxed_in": "r²SCAN+rVV10", "starting_structure": "a calculated one from the Alexandria database"}, "values": {"filled_shells": {"Pu 6d": {"electrons_per_atom": 1.2, "centre_eV": -5.62, "lower_mark_eV": -6.8, "upper_mark_eV": -2.2}, "Pu 5f": {"electrons_per_atom": 5.9, "centre_eV": -0.49, "lower_mark_eV": -1.1, "upper_mark_eV": -0.1}, "Br 4p": {"electrons_per_atom": 5.4, "centre_eV": -5.41, "lower_mark_eV": -6.5, "upper_mark_eV": -4.6}}, "shares_within_0.3_eV_of_the_valence_band_top_percent": {"Pu 5f": 95, "Pu 6d": 3, "Br 4p": 1, "the rest": 1}, "shares_within_0.3_eV_of_the_conduction_band_bottom_percent": {"Pu 6d": 51, "Pu 5f": 27, "Br 4p": 6, "Ca 3d": 3, "the rest": 13}, "shares_of_the_highest_filled_state_percent": {"Pu 5f": 98, "Br 4p": 1}, "shares_of_the_lowest_empty_state_percent": {"Pu 6d": 41, "Pu 5f": 28, "Br 4p": 4, "Ca 3d": 2, "the rest": 25}, "other_spins_edge_below_the_valence_band_top_eV": 4.08, "other_spins_edge_above_the_conduction_band_bottom_eV": 0.74, "top_and_bottom_have_opposite_spins": false}, "ground_state": {"method": "r²SCAN+rVV10", "program": "our DFT code", "energy_above_hull_meV_per_atom": 12, "magnetic_order": "ferromagnetic", "kind_of_order_is_decided_in_this_method": false}, "notes_on_the_results": {"notes": ["The remaining notes are on the crystal's structure and ground state.", "The crystal's relaxation moved far from the starting structure.", "The crystal's strongest bonds, judged by their lengths, formed layers before its relaxation, and now form a three-dimensional network.", "The ground state's moments on plutonium are the spins alone, without the orbital moments that spin–orbit coupling brings. The real moments on plutonium, and their order, may be quite different, or they may vanish.", "The magnetic order is undecided, since the lowest states are too close to rank with confidence.", "The gap depends on the order: in r²SCAN+rVV10 and on the same k-points, another state, with opposed spins and no net moment, has a gap that is 0.05 eV wider."]}, "run_times": {"this_property": ["Our DFT code, r²SCAN+rVV10 single point with density of states, 2 runs (9 atoms, 196 k-points, 1,183-point k-mesh for the density of states, spin-polarised): 2.6 to 2.8 min each on 16 vCPUs (Intel Xeon).", "Of these, the runs added for the analysis of the shells (methods run: r²SCAN+rVV10) used 44 vCPU-minutes.", "Of these, the runs added for the analysis of the band edges (methods run: r²SCAN+rVV10) used 41 vCPU-minutes.", "A calculation may also rest on runs that weren't added for it."]}}